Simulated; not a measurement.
{"subject": "A step of wet etching: the In–O bond of In(OH)₂(H₂O)–OSn(OH)₃, attacked in water by HF, with 3 further water molecules", "context": "The cluster is a free molecule that stands for one site of an oxide of In, Ga, Zn or Sn, such as IGZO or ITO, with no lattice to hold it. A metal starts with at most four neighbours here, fewer than it has in many solids, and so may react far more easily than its film. Its levels include its uptake of water, which is taken to be fast, so they aren't like for like with a nonmetal's. It can take up only the case's own few waters, which it shares with any second metal, so it may still have too few. The etchant is met in dilute HF. Clusters and etchants are crossed systematically, so this needn't be a workable etch, and one step's rate isn't a film's etch rate.", "cluster_smiles": "[OH][Sn]([OH])([OH])[O:2][In:1]([OH])([OH])<-[OH2]", "etchant_smiles": "[FH:3]", "numbered_atoms": "1 is the centre, 2 leaves it, and 3 or an atom like it attacks. Protons on N, O, S and halogens are free to move, so the names are of the starting forms.", "total_charge": 0, "method": {"search": "A learned potential (OrbMol-v2), with a correction for the solvent that we fitted to DFT, searched at random for the complexes, intermediates and saddles, with protons passing directly or by way of the other molecules. It kept only paths on which the named etchant breaks the named bond, though a water may bind the centre too, and which leave the cluster's other bonds whole. So an attack by another of the molecules, on another bond or on a capping group may be faster. It also left out structures with a further bridge to a metal, which can be much lower. Most of that search ran on a quicker network that we taught to copy the potential, which then refined the lowest. A second search tried more of the waters on each metal, and other ways of sharing them and their protons, at the minima and saddles of the likelier paths, and a third did so again at those that then seemed to decide the barrier. DFT converged those that seemed clearly lower, and ωB97M-V chose among them. B3LYP-D4 binds each of a metal's ligands about 10 kJ/mol more weakly than ωB97M-V. That, and its liking for H₃O⁺, were then allowed for in choosing those forms, the paths and the side wells. All structures are closed shells, so no path by way of radicals, or of the solid's own electrons and holes, was searched.", "structures_and_vibrations": "B3LYP-D4 in PySCF, in a C-PCM continuum of water with SMD's radii (but at least 2 Å for metals), then converged the lowest candidates, followed each saddle downhill to both its ends by relaxations in short steps, and gave the vibrations, by differences of its forces. Its basis is def2-SVP on H to F, and def2-TZVP on heavier atoms without the main groups' f functions, with diffuse functions on N, chalcogens and halogens. Every structure, vibration and energy here is from DFT or beyond. ", "energies": "Final energies are single points by PySCF, in the def2-TZVPD basis with density fitting, in SMD's continuum of water at 25 °C, with SMD18's radii for Br and I and at least 2 Å for each metal. Elements past Kr have def2's scalar-relativistic core potentials, and there is no other relativity, no spin–orbit coupling and no counterpoise correction. The second continuum is C-PCM, with 1.2 times the van der Waals radii (1.32 Å for H, and at least 2.4 Å for metals) and no surface tensions. The values in a vacuum are on the same structures. There most ions with two or more negative charges don't bind their last electrons, which only the basis holds in. CCSD(T) is a composite estimate of its basis limit in a vacuum, with ωB97M-V's solvation energy added: Hartree–Fock in quadruple zeta, MP2's correlation extrapolated from triple and quadruple zeta (both by PySCF), and Psi4's DLPNO-CCSD(T) less its local MP2 in triple zeta, with its normal cut-offs, but for a tight one on pairs and looser ones on triples. The bases are jun-cc-pV(n+d)Z for H, B to F and Al to Cl, cc-pwCVnZ for the d block, and aug-cc-pwCVnZ less its highest diffuse shell for the heavier p block, with core potentials from Cu on. The d block's outer cores and the heavier p block's d shells are correlated, and other cores are frozen. On 14 small reactions of ours, the local approximation was 0.014 eV (0.6% of their mean size) from canonical CCSD(T) on average, and at most 0.04 eV (3%), and bound every complex a little too weakly.", "charges_and_bond_orders": "Charges, Wiberg's bond orders (both in intrinsic atomic orbitals) and frontier levels are ωB97M-V's in SMD. Atoms are numbered by their lines in that point's own structure, and angles are in degrees.", "free_energies": "A free energy adds to each method's energy the zero-point and thermal terms of a rigid rotor and harmonic oscillator, with Grimme's free-rotor entropy for soft modes, at 1 mol/L. Each state is the lowest arrangement that was found for it, with no symmetry number or entropy of conformers, so values are for one bond. Changes of conformer and of hydrogen bonds, the moves of protons away from an intermediate's centre or within the reactants' and products' complexes, and a metal's uptake of water are all taken to be fast.", "barriers_and_rates": "The barrier is the largest rise in free energy along the path, from the separate reactants, their complex, or any intermediate that is reached before that rise's top. B3LYP-D4, with estimated thermal terms, judges which minima off the path are so reached. But where such a minimum seemed deep enough to raise the barrier, and its way in lay within about 30 kJ/mol of that top, ωB97M-V at 25 °C settles it for all methods. Every method's barrier is along the path that is lowest by ωB97M-V, which needn't be its own lowest. Rates are Eyring's, with no tunnelling or recrossing. The continuum is that of pure water at 25 °C at every temperature, which is a rough stand-in for a hot or concentrated bath, and its own entropy is counted in the energy. Bringing molecules together costs a gas's entropy here, so a barrier from the separate reactants probably grows too fast with temperature, by roughly 15 kJ/mol in 100 K, and these rates give no reliable activation energy."}, "known_errors": "These calculations missed their check against measurements, in every method. On 31 measured rates of molecules in water, ωB97M-V's barriers are 13 kJ/mol (17%) off on average, which is over a hundredfold in rate. It orders 49 of 53 clearly different pairs of molecules' rates rightly, but its differences are about as far off as the measured ones are large. Against 19 etch rates of Si, Ge and their compounds, each taken as one site's barrier, it's 27 kJ/mol (30%) off, and orders only 16 of 21 clear pairs rightly, so it doesn't predict selectivities. Its 22 activation energies are 30 kJ/mol (51%) too low on average. No molecule tested an oxidation, fluoride's attack on Si, or any bond of Si or Ge but Si–O, and nothing tested HfO₂, ZrO₂, a low-k film or any III–V compound but AlN. For metals, ωB97M-V's barriers are 15 kJ/mol (29%) too low on average for eight exchanges on dissolved Al and Ga. Against nine etch rates of metals' oxides they are 44 (54%) too low, and order only 8 of 14 clear pairs rightly. In our own tests, three new searches in place of the one, with an earlier and less thorough way of following them up, moved 102 barriers by 4 kJ/mol (6%) on average, 13 of them by over 10, and by at most 26. Converging and vibrating the structures again in a triple-zeta basis on every atom moved 21 smaller cases' barriers by 1.2 kJ/mol (1.4%) on average, and by at most 4. The forces leave out the grid's response. Adding it, on a finer grid, moved 34 structures' free energies by 0.3 kJ/mol on average (0.4% of a typical barrier), and by at most 3.", "separate_reactants": {"about": "The zero of every level is the cluster alone at 1 mol/L, and the etchant together with its waters at 1 mol/L, each in the continuum. Its metal has taken up no more water there, so the other levels include any that it then binds.", "cluster": {"centre": "In2", "centre's_charge": 1.65, "centre's_neighbours": [{"atoms": "In2–O5", "group": "O(Sn), which leaves", "length_ang": 2.065, "bond_order": 0.54, "charge": -1.06, "hydrogen_bonds_accepted": 0}, {"atoms": "In2–O1", "group": "OH", "length_ang": 2.043, "bond_order": 0.62, "charge": -0.99, "hydrogen_bonds_accepted": 0, "angle_from_the_leaving_atom": 113}, {"atoms": "In2–O3", "group": "OH", "length_ang": 2.045, "bond_order": 0.61, "charge": -0.99, "hydrogen_bonds_accepted": 0, "angle_from_the_leaving_atom": 114}, {"atoms": "In2–O4", "group": "OH₂", "length_ang": 2.231, "bond_order": 0.3, "charge": -0.74, "hydrogen_bonds_accepted": 0, "angle_from_the_leaving_atom": 101}], "highest_filled_eV": -10.721, "lowest_empty_eV": -0.364}, "etchant_with_its_waters": {"molecules": "HF + 3 H₂O", "highest_filled_eV": -11.694}}, "mechanism": "binding first: the metal takes a new group, beside its waters or in place of one, and the bond breaks afterwards", "lowest_path_found": [{"point": "the reactants' complex", "molecules": "InSnH₁₄O₁₀⁺ + F⁻", "free_energy_at_25_C_kJ_per_mol": {"ωB97M-V": -98.0, "PBE0-D3(BJ)": -85.1, "r²SCAN-D4": -110.0, "LC-ωPBE-D3(BJ)": -96.2, "ωB97M-V in C-PCM": -102.8}, "energy_without_thermal_terms_by_ωB97M-V_kJ_per_mol": -173.4, "centre": "In6", "centre's_charge": 1.67, "centre's_neighbours": [{"atoms": "In6–O5", "group": "OH(Sn), which leaves", "length_ang": 2.123, "bond_order": 0.41, "charge": -0.87, "hydrogen_bonds_accepted": 0}, {"atoms": "In6–O7", "group": "OH", "length_ang": 2.033, "bond_order": 0.65, "charge": -0.97, "hydrogen_bonds_accepted": 0, "angle_from_the_leaving_atom": 132}, {"atoms": "In6–O8", "group": "OH₂", "length_ang": 2.168, "bond_order": 0.35, "charge": -0.76, "hydrogen_bonds_accepted": 0, "angle_from_the_leaving_atom": 101}, {"atoms": "In6–O12", "group": "OH₂", "length_ang": 2.232, "bond_order": 0.31, "charge": -0.75, "hydrogen_bonds_accepted": 0, "angle_from_the_leaving_atom": 86}, {"atoms": "In6–O13", "group": "OH₂", "length_ang": 2.23, "bond_order": 0.32, "charge": -0.76, "hydrogen_bonds_accepted": 0, "angle_from_the_leaving_atom": 89}]}, {"point": "saddle 1", "what": "Between the two ends of its descents, In6–F10 forms, H18 moves from O11 to O8 and H25 moves from F10 to O12.", "unstable_mode_per_cm": "109i", "that_mode_mostly_changes": ["O12–H25", "In6–F10", "F10–H25"], "free_energy_at_25_C_kJ_per_mol": {"ωB97M-V": -74.0, "PBE0-D3(BJ)": -54.0, "r²SCAN-D4": -85.8, "LC-ωPBE-D3(BJ)": -66.8, "ωB97M-V in C-PCM": -84.5}, "energy_without_thermal_terms_by_ωB97M-V_kJ_per_mol": -141.3, "centre": "In6", "centre's_charge": 1.61, "centre's_neighbours": [{"atoms": "In6–O5", "group": "OH(Sn), which leaves", "length_ang": 2.174, "bond_order": 0.36, "charge": -0.88, "hydrogen_bonds_accepted": 0}, {"atoms": "In6–O7", "group": "OH", "length_ang": 2.042, "bond_order": 0.63, "charge": -0.98, "hydrogen_bonds_accepted": 0, "angle_from_the_leaving_atom": 99}, {"atoms": "In6–O8", "group": "OH", "length_ang": 2.075, "bond_order": 0.5, "charge": -0.9, "hydrogen_bonds_accepted": 1, "angle_from_the_leaving_atom": 107}, {"atoms": "In6–O9", "group": "OH₂", "length_ang": 2.255, "bond_order": 0.29, "charge": -0.74, "hydrogen_bonds_accepted": 0, "angle_from_the_leaving_atom": 77}, {"atoms": "In6–F10", "group": "FH", "length_ang": 2.755, "bond_order": 0.12, "charge": -0.61, "hydrogen_bonds_accepted": 0, "angle_from_the_leaving_atom": 70}, {"atoms": "In6–O13", "group": "OH₂", "length_ang": 2.33, "bond_order": 0.24, "charge": -0.71, "hydrogen_bonds_accepted": 0, "angle_from_the_leaving_atom": 156}], "other_changing_bonds": [{"atoms": "O8–H18", "length_ang": 1.474, "bond_order": 0.22}, {"atoms": "F10–H25", "length_ang": 1.114, "bond_order": 0.44}, {"atoms": "O11–H18", "length_ang": 1.045, "bond_order": 0.62}, {"atoms": "O12–H25", "length_ang": 1.254, "bond_order": 0.39}]}, {"point": "intermediate 1", "what": "an intermediate with the bond whole, and a new group other than water on the metal", "molecules": "InSnH₁₄O₁₀F", "free_energy_at_25_C_kJ_per_mol": {"ωB97M-V": -124.8, "PBE0-D3(BJ)": -98.9, "r²SCAN-D4": -130.9, "LC-ωPBE-D3(BJ)": -116.9, "ωB97M-V in C-PCM": -138.3}, "energy_without_thermal_terms_by_ωB97M-V_kJ_per_mol": -191.5, "centre": "In6", "centre's_charge": 1.64, "centre's_neighbours": [{"atoms": "In6–O5", "group": "OH(Sn), which leaves", "length_ang": 2.165, "bond_order": 0.37, "charge": -0.88, "hydrogen_bonds_accepted": 0}, {"atoms": "In6–O7", "group": "OH₂", "length_ang": 2.228, "bond_order": 0.31, "charge": -0.76, "hydrogen_bonds_accepted": 0, "angle_from_the_leaving_atom": 92}, {"atoms": "In6–O8", "group": "OH₂", "length_ang": 2.297, "bond_order": 0.26, "charge": -0.71, "hydrogen_bonds_accepted": 0, "angle_from_the_leaving_atom": 178}, {"atoms": "In6–O9", "group": "OH₂", "length_ang": 2.292, "bond_order": 0.26, "charge": -0.71, "hydrogen_bonds_accepted": 0, "angle_from_the_leaving_atom": 93}, {"atoms": "In6–F10", "group": "F", "length_ang": 2.053, "bond_order": 0.45, "charge": -0.72, "hydrogen_bonds_accepted": 0, "angle_from_the_leaving_atom": 94}, {"atoms": "In6–O13", "group": "OH", "length_ang": 2.097, "bond_order": 0.47, "charge": -0.92, "hydrogen_bonds_accepted": 1, "angle_from_the_leaving_atom": 91}]}, {"point": "saddle 2", "what": "Between the two ends of its descents, In6–O5 breaks.", "unstable_mode_per_cm": "58i", "that_mode_mostly_changes": ["O5–In6"], "free_energy_at_25_C_kJ_per_mol": {"ωB97M-V": -77.6, "PBE0-D3(BJ)": -58.9, "r²SCAN-D4": -86.0, "LC-ωPBE-D3(BJ)": -73.3, "ωB97M-V in C-PCM": -94.3}, "energy_without_thermal_terms_by_ωB97M-V_kJ_per_mol": -147.8, "centre": "In6", "centre's_charge": 1.66, "centre's_neighbours": [{"atoms": "In6–O5", "group": "OH(Sn), which leaves", "length_ang": 3.066, "bond_order": 0.07, "charge": -0.88, "hydrogen_bonds_accepted": 1}, {"atoms": "In6–O7", "group": "OH", "length_ang": 2.051, "bond_order": 0.61, "charge": -1.0, "hydrogen_bonds_accepted": 0, "angle_from_the_leaving_atom": 167}, {"atoms": "In6–O8", "group": "OH₂", "length_ang": 2.189, "bond_order": 0.34, "charge": -0.76, "hydrogen_bonds_accepted": 0, "angle_from_the_leaving_atom": 80}, {"atoms": "In6–O9", "group": "OH₂", "length_ang": 2.215, "bond_order": 0.31, "charge": -0.75, "hydrogen_bonds_accepted": 0, "angle_from_the_leaving_atom": 54}, {"atoms": "In6–F10", "group": "F", "length_ang": 2.057, "bond_order": 0.45, "charge": -0.72, "hydrogen_bonds_accepted": 0, "angle_from_the_leaving_atom": 79}, {"atoms": "In6–O13", "group": "OH₂", "length_ang": 2.206, "bond_order": 0.32, "charge": -0.76, "hydrogen_bonds_accepted": 0, "angle_from_the_leaving_atom": 82}]}, {"point": "the products' complex", "molecules": "InH₉O₅F⁺ + SnH₅O₅⁻", "free_energy_at_25_C_kJ_per_mol": {"ωB97M-V": -90.0, "PBE0-D3(BJ)": -72.3, "r²SCAN-D4": -97.0, "LC-ωPBE-D3(BJ)": -84.9, "ωB97M-V in C-PCM": -104.5}, "energy_without_thermal_terms_by_ωB97M-V_kJ_per_mol": -159.3, "centre": "In6", "centre's_charge": 1.63, "centre's_neighbours": [{"atoms": "In6–O5", "group": "OH(Sn), which leaves", "length_ang": 4.23, "bond_order": 0, "charge": -0.89, "hydrogen_bonds_accepted": 1}, {"atoms": "In6–O7", "group": "OH", "length_ang": 2.076, "bond_order": 0.56, "charge": -1.01, "hydrogen_bonds_accepted": 0}, {"atoms": "In6–O8", "group": "OH₂", "length_ang": 2.222, "bond_order": 0.31, "charge": -0.74, "hydrogen_bonds_accepted": 0}, {"atoms": "In6–O9", "group": "OH₂", "length_ang": 2.238, "bond_order": 0.3, "charge": -0.75, "hydrogen_bonds_accepted": 0}, {"atoms": "In6–F10", "group": "F", "length_ang": 2.069, "bond_order": 0.43, "charge": -0.73, "hydrogen_bonds_accepted": 0}, {"atoms": "In6–O12", "group": "OH₂", "length_ang": 2.31, "bond_order": 0.24, "charge": -0.72, "hydrogen_bonds_accepted": 0}, {"atoms": "In6–O13", "group": "OH₂", "length_ang": 2.227, "bond_order": 0.3, "charge": -0.76, "hydrogen_bonds_accepted": 0}], "imaginary_modes_counted_as_real_per_cm": ["144i"]}], "barrier": {"at_25_C_kJ_per_mol": {"ωB97M-V": 47.2, "PBE0-D3(BJ)": 40.0, "r²SCAN-D4": 44.9, "LC-ωPBE-D3(BJ)": 43.7, "ωB97M-V in C-PCM": 44.1}, "range_over_the_methods_kJ_per_mol": 7.2, "that_range_as_percent_of_ωB97M-V's_barrier": 15, "by_ωB97M-V_it_runs": "from intermediate 1 to saddle 2", "its_parts_by_ωB97M-V_kJ_per_mol": {"energy_in_a_vacuum": -16.5, "the_continuum": 60.2, "zero_point_energy": 0.2, "thermal_enthalpy": -3.8, "minus_T_times_entropy": 7.2}, "the_same_rise_by_the_structures'_B3LYP-D4_kJ_per_mol": 41.1}, "rates": [{"celsius": 25, "barrier_by_ωB97M-V_kJ_per_mol": 47.2, "log10_of_the_rate_per_second_with_1_mol_per_L_of_etchant": {"ωB97M-V": 4.5, "PBE0-D3(BJ)": 5.8, "r²SCAN-D4": 4.9, "LC-ωPBE-D3(BJ)": 5.1, "ωB97M-V in C-PCM": 5.1}}, {"celsius": 80, "barrier_by_ωB97M-V_kJ_per_mol": 48.4, "log10_of_the_rate_per_second_with_1_mol_per_L_of_etchant": {"ωB97M-V": 5.7, "PBE0-D3(BJ)": 6.8, "r²SCAN-D4": 6.0, "LC-ωPBE-D3(BJ)": 6.2, "ωB97M-V in C-PCM": 6.2}}], "net_reaction": {"about": "That bond's reaction with the neutral reagent, between separate molecules in the continuum with no explicit water, each at 1 mol/L but for water, which is pure. Against eight measured equilibria, ωB97M-V's net reactions are 28 kJ/mol (109%) too favourable for the four in which HF replaces a borate's OH, and 6 (47%) off on average for the rest. Against the NBS tables (Wagman et al., J. Phys. Chem. Ref. Data 11, Suppl. 2, 1982), ωB97M-V in SMD hydrates a lone HF 14 kJ/mol (43%) too weakly, and a water 4 kJ/mol (16%) too strongly, which by itself makes the side with HF too high.", "smiles": "F + [OH][In]([OH])(<-[OH2])[O][Sn]([OH])([OH])[OH] >> [OH][In]([OH])(<-[OH2])[F] + [OH][Sn]([OH])([OH])[OH]", "free_energy_at_25_C_kJ_per_mol": {"ωB97M-V": -43.4, "PBE0-D3(BJ)": -39.4, "r²SCAN-D4": -41.5, "LC-ωPBE-D3(BJ)": -44.3, "CCSD(T)": -36.9, "ωB97M-V in C-PCM": -36.3}, "energy_without_thermal_terms_by_ωB97M-V_kJ_per_mol": -18.6}, "other_saddles_or_held_points": {"about": "These are the structures' own B3LYP-D4 energies, with no thermal terms, above the reactants' complex. None is on the paths above.", "list": [{"between": ["intermediate 1", "an intermediate with the bond whole, and a new group other than water on the metal"], "is_a_saddle": true, "energy_kJ_per_mol": 48.5, "changing_bonds_ang": ["O–In 2.53", "O–H 1.18", "O–H 1.46", "O–H 1.06", "O–H 1.25"]}]}, "starts_in_the_search": 11589, "doubts": ["Some of these results are doubtful; see the notes after them."], "series": ["In(OH)₂(H₂O) bound to a metal through O, in which what changes is the group that leaves", "In(OH)₂(H₂O)–OSn(OH)₃ with each etchant"], "structures_ang": {"the separate cluster": ["O 2.135 0.627 2.503", "In 0.316 -0.018 1.835", "O -1.032 -0.760 3.182", "O 0.867 -1.789 0.595", "O -0.501 1.229 0.406", "Sn -0.664 0.874 -1.496", "O 0.386 2.025 -2.724", "O -2.467 1.193 -2.258", "O -0.155 -1.062 -1.714", "H 2.230 0.404 3.443", "H -1.922 -0.691 2.802", "H 0.567 -1.637 -0.353", "H 1.827 -1.939 0.563", "H 1.318 2.087 -2.452", "H -3.153 0.721 -1.757", "H 0.247 -1.264 -2.576"], "the reactants' complex": ["O 1.287 -1.272 -1.978", "Sn -0.543 -1.553 -0.758", "O -1.512 -2.534 -2.255", "O -1.057 0.241 -1.668", "O 0.562 -0.479 0.733", "In 0.172 1.489 1.426", "O 0.469 2.392 3.224", "O -0.884 2.310 -0.279", "O 0.287 -3.285 -0.077", "F 2.416 0.878 -1.655", "O -2.085 -1.442 0.622", "O -1.834 0.705 2.012", "O 2.046 2.158 0.419", "H 1.774 -0.357 -1.836", "H -1.493 -3.490 -2.099", "H -1.908 0.157 -2.125", "H 1.314 2.868 3.208", "H -0.366 2.977 -0.759", "H 1.943 -1.968 -1.812", "H 0.690 -3.148 0.795", "H 1.516 -0.607 0.609", "H -0.996 1.488 -0.924", "H -2.951 -1.537 0.195", "H -1.897 0.490 2.957", "H -2.014 -0.165 1.497", "H 2.225 1.616 -0.447", "H 2.835 2.068 0.977"], "saddle 1": ["O -0.059 -2.929 -2.145", "Sn 0.611 -1.834 -0.574", "O 1.873 -3.357 -0.126", "O 1.935 -0.553 -1.503", "O -0.729 -0.248 -1.059", "In -0.923 1.557 0.136", "O -2.713 2.231 -0.582", "O -0.005 1.164 1.955", "O 1.033 1.871 -0.942", "F -2.289 -0.515 1.333", "O 1.316 -0.883 1.322", "O -0.931 -2.375 0.786", "O -0.622 3.813 0.636", "H -0.649 -2.405 -2.707", "H 2.261 -3.240 0.754", "H -0.788 4.418 -0.107", "H -3.176 1.499 -1.017", "H 0.786 -0.040 1.638", "H 1.473 0.986 -1.162", "H 1.684 2.395 -0.448", "H -1.615 -0.615 -1.205", "H -0.679 0.868 2.587", "H 2.241 -0.597 1.238", "H -1.489 -3.082 0.425", "H -1.670 -1.405 1.080", "H 0.271 4.031 0.953", "H 2.854 -0.755 -1.266"], "intermediate 1": ["O 1.838 -1.770 2.185", "Sn 1.978 -0.947 0.311", "O 1.829 -0.149 -1.597", "O 0.249 -2.211 -0.281", "O 0.490 0.481 0.874", "In -1.320 1.095 -0.141", "O -0.301 1.123 -2.123", "O -3.201 1.819 -1.244", "O -2.539 1.160 1.799", "F -0.987 3.091 0.203", "O 3.492 0.363 0.748", "O 3.097 -2.533 -0.343", "O -1.900 -0.907 -0.371", "H 1.214 -1.257 2.720", "H 2.094 -0.803 -2.262", "H 0.123 -2.947 0.339", "H -0.069 2.016 -2.426", "H -3.814 2.313 -0.674", "H -2.138 1.690 2.509", "H -2.691 0.280 2.183", "H 0.910 1.225 1.334", "H -3.726 1.091 -1.618", "H 3.778 0.238 1.666", "H 4.040 -2.324 -0.261", "H 0.589 0.615 -1.984", "H -0.669 -1.706 -0.336", "H -2.364 -1.043 -1.211"], "saddle 2": ["O 0.997 -1.321 2.826", "Sn 1.476 -0.808 0.593", "O 1.651 -0.342 -1.411", "O -0.284 -1.841 0.232", "O 0.335 0.864 0.977", "In -1.800 1.540 -1.118", "O -3.516 1.875 -2.190", "O -0.065 1.219 -2.414", "O -2.151 1.237 1.048", "F -1.099 3.412 -0.634", "O 3.090 0.255 1.246", "O 2.573 -2.529 0.610", "O -2.009 -0.655 -1.188", "H 0.849 -0.533 3.376", "H 1.808 -1.124 -1.962", "H -0.667 -2.205 1.045", "H -3.639 2.829 -2.310", "H 0.642 0.568 -2.015", "H -1.177 1.015 1.264", "H -2.674 0.442 1.247", "H 0.872 1.619 1.259", "H 0.404 2.043 -2.622", "H 3.886 -0.298 1.234", "H 2.021 -3.277 0.334", "H 1.706 -1.820 3.266", "H -1.918 -1.009 -2.088", "H -1.311 -1.153 -0.604"], "the products' complex": ["O 2.250 -2.937 2.379", "Sn 1.748 -1.268 1.370", "O 1.988 -0.917 -0.619", "O -0.080 -2.051 0.799", "O 0.754 0.206 2.356", "In -1.516 1.292 -1.044", "O -3.578 1.065 -0.988", "O 0.698 1.262 -1.236", "O -1.260 1.349 1.179", "F -1.347 3.349 -1.195", "O 3.598 -0.466 1.695", "O -1.473 1.212 -3.353", "O -1.299 -0.922 -1.143", "H 1.518 -3.575 2.361", "H 2.918 -0.720 -0.818", "H -0.670 -2.180 1.558", "H -4.000 1.925 -1.133", "H 1.183 0.401 -1.013", "H -0.462 0.895 1.611", "H -2.045 1.025 1.649", "H 1.370 0.856 2.732", "H 1.128 1.957 -0.712", "H 3.940 -0.719 2.567", "H -0.579 1.322 -3.720", "H -1.793 0.366 -3.709", "H -0.827 -1.366 -0.346", "H -2.162 -1.359 -1.226"]}, "notes_on_the_results": {"doubts": ["For the products' complex: a further imaginary mode of 144i cm⁻¹ remained, though it was pushed along that mode and relaxed again."]}, "run_times": ["search by a learned potential (OrbMol-v2) plus a model of solvation (27 atoms): 924 s on 32 vCPUs (AMD EPYC).", "convergence of saddles, with the descents to their ends, by B3LYP-D4 in C-PCM water, in PySCF, 6 runs (27 atoms): 625 to 1,982 s each on 16 vCPUs (AMD EPYC, Intel Xeon).", "relaxation of the lowest candidates by B3LYP-D4 in C-PCM water, in PySCF, 7 runs (27 atoms): 209 to 546 s each on 16 vCPUs (AMD EPYC, Intel Xeon).", "search by a learned potential (OrbMol-v2) plus a model of solvation, 5 runs (11 to 27 atoms): 125 to 1,764 s each on 16 vCPUs (AMD EPYC, Intel Xeon).", "vibrations by B3LYP-D4 in C-PCM water, in PySCF, 6 runs (27 atoms): 506 to 735 s each on 32 vCPUs (AMD EPYC).", "def2-TZVPD single points in PySCF, in four functionals in SMD water, and in ωB97M-V also in C-PCM and a vacuum, 10 runs (27 atoms): 635 to 908 s each on 8 vCPUs (AMD EPYC).", "relaxation of the lowest candidates by B3LYP-D4 in C-PCM water, in PySCF (16 atoms): 409 s on 8 vCPUs (Intel Xeon).", "vibrations by B3LYP-D4 in C-PCM water, in PySCF (16 atoms): 333 s on 16 vCPUs (AMD EPYC).", "relaxation of the lowest candidates by B3LYP-D4 in C-PCM water, in PySCF, 9 runs (2 to 11 atoms): 12 to 117 s each on 4 vCPUs (AMD EPYC, Intel Xeon).", "vibrations by B3LYP-D4 in C-PCM water, in PySCF, 5 runs (2 to 11 atoms): 7 to 149 s each on 4 vCPUs (AMD EPYC, Intel Xeon).", "def2-TZVPD single points in PySCF, in four functionals in SMD water, and in ωB97M-V also in C-PCM and a vacuum, 6 runs (2 to 16 atoms): 11 to 436 s each on 4 vCPUs (AMD EPYC, Intel Xeon).", "search by a learned potential (OrbMol-v2) plus a model of solvation, 3 runs (2 to 9 atoms): 11 to 143 s each on 4 vCPUs (AMD EPYC)."]}